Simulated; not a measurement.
{"formula": "Li2PdP2O7", "space_group": "Imma", "property": "phonon spectrum", "method": {"name": "harmonic phonons by finite displacements in r²SCAN", "program": "The DFT code for the forces and phonopy 4.13 for the interpolation, with our own scripts for the force constants and sums", "known_error": "In our tests of r²SCAN on insulators without moments, the highest optical frequency at Γ, without any longitudinal shift, was typically 1.3% from the measured one (91 crystals) and the entropy at 298 K 1.2% (62), with nine in ten within about 6 and 4%, but one soft polar mode was 30% too low."}, "notes": ["The force constants are from frozen waves at 5 distinct wavevectors, on a superlattice that is at least 12 Å across.", "The LO–TO splitting is from Born charges and ε∞ found by perturbation theory with r²SCAN.", "The optical frequencies at Γ are without the shift of the longitudinal modes.", "The sums over the modes are given whether or not the crystal survives to each temperature, and leave out anharmonicity and thermal expansion.", "An instability between the calculated wavevectors could be missed, as could a weak one to a uniform strain.", "The Debye temperature is that of a Debye spectrum with the same mean frequency, and can lie far from the usual one, which rests on the sound waves.", "The dispersion's lines are in the reciprocal axes of the conventional cell, and run from Γ up to the wave that doubles the primitive cell. A point with * is interpolated, which is least sure for the lowest branches, and can make a real mode imaginary. At ζ = 0 the longitudinal modes have their shift for that direction.", "Wavevectors q are in the reciprocal axes of the conventional cell. After ≡ comes the shortest equivalent one.", "The remaining notes are on the crystal's structure and ground state.", "In our tests on compounds of Rh, Ir, Pd, Pt or Au with oxygen or a halogen, the gap in r²SCAN was typically 30 to 50% narrower than HSE06's, which may itself be too wide."], "structure": {"cell": {"a": 6.389, "b": 13.036, "c": 7.177}, "sites": [["Li", "8g", 0.25, 0.0212, 0.25], ["Pd", "4c", 0.25, 0.25, 0.25], ["P", "8h", 0, 0.1399, 0.5549], ["O", "4e", 0, 0.25, 0.6554], ["O", "8h", 0, 0.0585, 0.7018], ["O", "16j", 0.2003, 0.1352, 0.4351]], "relaxed_in": "r²SCAN", "starting_structure": "a calculated one from the Materials Project"}, "values": {"has_imaginary_modes": false, "highest_frequency_cm-1": 1237, "optical_frequencies_at_gamma_cm-1": [78, 108, 111, 130, 136, 139, 146, 168, 175, 184, 184, 185, 209, 215, 262, 263, 269, 281, 284, 285, 310, 310, 326, 332, 332, 375, 377, 377, 377, 384, 388, 425, 439, 440, 457, 467, 468, 468, 471, 484, 488, 489, 503, 516, 530, 581, 600, 604, 607, 621, 628, 634, 641, 736, 757, 902, 907, 977, 981, 992, 993, 1002, 1003, 1026, 1083, 1169, 1180, 1191, 1197], "highest_longitudinal_frequency_at_gamma_cm-1": 1236, "frequencies_at_zone_boundary_cm-1": {"q = (0, 0, 1) ≡ (0, 1, 0)": [46, 58, 62, 80, 85, 108, 108, 140, 147, 183, 188, 194, 195, 206, 210, 223, 224, 225, 249, 254, 272, 281, 282, 297, 300, 311, 312, 338, 349, 350, 360, 397, 419, 420, 429, 434, 438, 446, 458, 467, 469, 472, 502, 509, 521, 522, 530, 555, 561, 590, 610, 617, 619, 631, 633, 650, 755, 756, 903, 913, 967, 991, 991, 993, 1000, 1004, 1032, 1088, 1168, 1181, 1197, 1237], "q = (0, 1/2, 1/2)": [48, 54, 78, 81, 90, 112, 112, 127, 138, 161, 170, 183, 195, 200, 209, 211, 227, 240, 252, 268, 278, 286, 290, 302, 308, 314, 322, 333, 349, 374, 379, 392, 396, 411, 418, 432, 447, 454, 455, 468, 474, 478, 482, 490, 514, 515, 528, 540, 579, 590, 604, 614, 616, 630, 638, 642, 744, 757, 905, 908, 976, 980, 995, 1000, 1005, 1022, 1025, 1082, 1169, 1184, 1199, 1234], "q = (1/2, 0, 1/2)": [51, 57, 71, 75, 89, 123, 127, 156, 157, 164, 167, 169, 200, 200, 211, 217, 218, 257, 260, 275, 275, 280, 289, 289, 305, 312, 313, 339, 350, 360, 369, 383, 404, 410, 440, 442, 444, 446, 452, 461, 466, 473, 485, 488, 507, 508, 522, 532, 579, 603, 606, 617, 622, 625, 634, 646, 744, 756, 901, 907, 973, 982, 997, 999, 1005, 1010, 1067, 1068, 1174, 1184, 1188, 1213], "q = (1/2, 1/2, 0)": [67, 67, 72, 72, 99, 99, 131, 131, 161, 161, 175, 175, 194, 194, 220, 220, 232, 232, 269, 269, 282, 282, 296, 296, 306, 306, 321, 321, 357, 357, 369, 369, 418, 418, 423, 423, 451, 451, 455, 455, 477, 477, 493, 493, 509, 509, 529, 529, 579, 579, 616, 616, 627, 627, 642, 642, 750, 750, 904, 904, 978, 978, 1006, 1006, 1010, 1010, 1073, 1073, 1181, 1181, 1194, 1194]}, "dispersion_cm-1": {"(ζ, 0, 0)": {"ζ = 0": [0, 0, 0, 78, 108, 111, 130, 136, 139, 146, 168, 176, 184, 184, 185, 211, 215, 263, 263, 269, 281, 284, 285, 310, 311, 326, 332, 332, 375, 377, 377, 377, 384, 388, 425, 439, 440, 457, 467, 468, 468, 484, 488, 489, 503, 516, 516, 530, 581, 600, 604, 607, 628, 634, 635, 641, 736, 757, 902, 907, 977, 981, 992, 1002, 1003, 1026, 1083, 1089, 1169, 1180, 1191, 1197], "ζ = 1/2*": [64, 70, 71, 86, 91, 92, 135, 141, 162, 164, 169, 178, 198, 201, 209, 211, 219, 248, 268, 273, 273, 292, 293, 297, 298, 300, 324, 332, 348, 353, 366, 381, 403, 405, 440, 446, 448, 448, 453, 455, 460, 483, 486, 506, 506, 511, 524, 533, 567, 593, 609, 619, 624, 629, 636, 647, 743, 756, 903, 906, 975, 981, 1004, 1008, 1008, 1012, 1064, 1085, 1179, 1181, 1187, 1200], "ζ = 1": [46, 58, 62, 80, 85, 108, 108, 140, 147, 183, 188, 194, 195, 206, 210, 223, 224, 225, 249, 254, 272, 281, 282, 297, 300, 311, 312, 338, 349, 350, 360, 397, 419, 420, 429, 434, 438, 446, 458, 467, 469, 472, 502, 509, 521, 522, 530, 555, 561, 590, 610, 617, 619, 631, 633, 650, 755, 756, 903, 913, 967, 991, 991, 993, 1000, 1004, 1032, 1088, 1168, 1181, 1197, 1237]}, "(0, ζ, 0)": {"ζ = 0": [0, 0, 0, 78, 108, 111, 130, 136, 139, 146, 168, 175, 184, 184, 185, 209, 215, 262, 263, 269, 281, 284, 285, 310, 310, 326, 332, 332, 375, 377, 377, 377, 384, 388, 425, 439, 457, 466, 467, 468, 468, 471, 484, 489, 503, 516, 530, 549, 581, 600, 604, 621, 628, 634, 641, 652, 736, 757, 907, 916, 977, 991, 992, 993, 1002, 1003, 1026, 1083, 1169, 1180, 1197, 1236], "ζ = 1/2*": [38, 39, 64, 81, 101, 108, 115, 137, 139, 161, 163, 182, 196, 197, 201, 210, 221, 246, 254, 267, 274, 281, 295, 301, 310, 315, 323, 323, 354, 366, 383, 390, 391, 405, 430, 435, 447, 456, 458, 468, 470, 474, 496, 504, 512, 520, 530, 551, 574, 582, 608, 619, 629, 634, 635, 652, 747, 756, 905, 914, 971, 991, 992, 993, 1001, 1003, 1029, 1086, 1166, 1183, 1197, 1237], "ζ = 1": [46, 58, 62, 80, 85, 108, 108, 140, 147, 183, 188, 194, 195, 206, 210, 223, 224, 225, 249, 254, 272, 281, 282, 297, 300, 311, 312, 338, 349, 350, 360, 397, 419, 420, 429, 434, 438, 446, 458, 467, 469, 472, 502, 509, 521, 522, 530, 555, 561, 590, 610, 617, 619, 631, 633, 650, 755, 756, 903, 913, 967, 991, 991, 993, 1000, 1004, 1032, 1088, 1168, 1181, 1197, 1237]}, "(0, 0, ζ)": {"ζ = 0": [0, 0, 0, 78, 108, 111, 130, 136, 139, 146, 168, 175, 184, 184, 185, 209, 220, 262, 263, 270, 281, 284, 285, 310, 326, 329, 332, 332, 375, 377, 377, 378, 384, 388, 425, 439, 440, 457, 467, 468, 471, 482, 484, 488, 489, 516, 530, 530, 581, 600, 604, 607, 621, 633, 634, 641, 739, 757, 902, 907, 977, 981, 993, 1002, 1003, 1026, 1028, 1083, 1169, 1191, 1197, 1232], "ζ = 1/2*": [42, 59, 63, 81, 93, 103, 125, 139, 139, 170, 173, 184, 186, 192, 204, 211, 224, 244, 261, 277, 278, 284, 288, 293, 294, 317, 325, 339, 352, 370, 374, 397, 403, 405, 422, 423, 447, 452, 456, 464, 470, 480, 486, 507, 515, 520, 522, 528, 573, 593, 595, 622, 627, 627, 629, 644, 741, 760, 903, 910, 973, 984, 995, 999, 1006, 1016, 1030, 1082, 1169, 1190, 1195, 1232], "ζ = 1": [46, 58, 62, 80, 85, 108, 108, 140, 147, 183, 188, 194, 195, 206, 210, 223, 224, 225, 249, 254, 272, 281, 282, 297, 300, 311, 312, 338, 349, 350, 360, 397, 419, 420, 429, 434, 438, 446, 458, 467, 469, 472, 502, 509, 521, 522, 530, 555, 561, 590, 610, 617, 619, 631, 633, 650, 755, 756, 903, 913, 967, 991, 991, 993, 1000, 1004, 1032, 1088, 1168, 1181, 1197, 1237]}}, "density_of_states": {"bin_width_cm-1": 100, "percent_of_modes": [7, 12, 14, 12, 16, 9, 8, 3, 0, 7, 7, 4, 1]}, "mean_frequency_cm-1": 496, "mean_frequency_by_element_cm-1": {"Li": 379, "Pd": 190, "P": 629, "O": 535}, "debye_temperature_of_the_mean_frequency_K": 951, "widest_gap_cm-1": 140, "branch_groups": [{"branches": 56, "range_cm-1": [0, 652], "kinetic_energy_percent": {"O": 56, "Li": 21, "P": 12, "Pd": 11}}, {"branches": 2, "range_cm-1": [736, 761], "kinetic_energy_percent": {"O": 56, "P": 43}}, {"branches": 2, "range_cm-1": [901, 916], "kinetic_energy_percent": {"O": 78, "P": 22}}, {"branches": 8, "range_cm-1": [967, 1089], "kinetic_energy_percent": {"O": 72, "P": 28}}, {"branches": 4, "range_cm-1": [1166, 1237], "kinetic_energy_percent": {"O": 58, "P": 42}}], "zero_point_energy_meV_per_atom": 92.2, "vibrational_free_energy_meV_per_atom": {"50 K": 92, "100 K": 91, "200 K": 84, "298 K": 71, "600 K": 0, "1000 K": -145}, "vibrational_entropy_J_per_K_mol_atoms": {"50 K": 1.2, "100 K": 3.7, "200 K": 9.8, "298 K": 15.4, "600 K": 28.8, "1000 K": 40.4}, "isochoric_heat_capacity_J_per_K_mol_atoms": {"50 K": 2.2, "100 K": 5.8, "200 K": 12.1, "298 K": 16.1, "600 K": 21.6, "1000 K": 23.6}, "isochoric_specific_heat_at_298_K_J_per_g_K": 0.657, "mean_on_site_force_constant_N_per_m": {"Li": 65, "Pd": 353, "P": 993, "O": 367}, "rms_displacement_along_one_axis_at_298_K_Å": {"Li": 0.138, "Pd": 0.101, "P": 0.097, "O": 0.113}, "rms_displacement_along_one_axis_at_0_K_Å": {"Li": 0.088, "Pd": 0.038, "P": 0.043, "O": 0.058}, "rms_displacement_by_axis_at_298_K_Å": {"Li": {"a": 0.136, "b": 0.113, "c": 0.16}, "Pd": {"a": 0.106, "b": 0.08, "c": 0.112}, "P": {"a": 0.106, "b": 0.078, "c": 0.103}, "O": {"a": 0.123, "b": 0.093, "c": 0.121}}}, "ground_state": {"method": "r²SCAN", "program": "dft", "energy_above_hull_meV_per_atom": 7, "magnetic_order": "none"}, "notes_on_the_results": {"notes": ["The zone's boundary is listed only where a wave doubles the cell. The softest mode there has 44% of its kinetic energy on Pd, 40% on O and 15% on Li. Li moves furthest.", "The remaining notes are on the crystal's structure and ground state.", "The crystal lies 7 meV per atom above another structure of this formula, one built by analogy with a form of Na₂PdP₂O₇, in space group Imma too but with its atoms arranged differently."]}, "run_times": {"this_property": ["r²SCAN single point (24 atoms, 128 k-points): 36 s on 4 vCPUs (Intel Xeon).", "r²SCAN single point, 98 runs: from 16 s (24 atoms, 128 k-points) to 2.1 min (48 atoms, 64 k-points) on 16 vCPUs (Intel Xeon), summing to 98 min.", "r²SCAN DFPT permittivity and Born charges with their ground state (24 atoms, 75 k-points, further k-points of its own for the field's response): 46 s on 16 vCPUs (Intel Xeon).", "phonopy, phonon spectrum and thermal properties from given force constants (24 atoms): 31 s on 4 vCPUs (Intel Xeon).", "phonopy, phonon density of states from given force constants (24 atoms): 15 s on 4 vCPUs (Intel Xeon).", "phonopy, phonon dispersion from given force constants (24 atoms): 2 s on 4 vCPUs (Intel Xeon).", "Together these used 26 vCPU-hours."]}}